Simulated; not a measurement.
{"material": "Cmcm ZrSi₂(001) on Pm-3m NdCd(110)", "family": "joints between two conductors", "design": {"substrate": "NdCd", "film": "ZrSi2", "fit": 1}, "method": "One abrupt interface between two stoichiometric slabs in vacuum, at 0 K, with the film strained to the substrate. Indices are on the axes of each space group's standard setting. Each crystal was relaxed beforehand in r²SCAN+rVV10 in VASP. The learned potential PET-MAD ranked its faces and endings, and with D3 chose the arrangement, and but for magnetic metals and some other magnets set the film's thinning and inner displacements and each slab's far face, which DFT holds as they are. r²SCAN+rVV10 in our DFT code (PAW, 480 eV, dipole correction) relaxed up to 6 Å on each side of the interface, and the same atoms of each slab alone, for up to three pairs of endings. The values are those of the pair with the highest work of separation less the cost of its two cuts, which is the potential's less what the bare slabs gain in DFT.", "check_against_measurements": {"summary": "The works were compared with published values for 30 pairs. The 6 pairs of solid elements, whose values rest on estimated surface energies, were 0.27 J/m² off (root mean square), but the 24 of a metal on a carbide, nitride or boride, mostly measured as liquid drops and then raised by 28% (the median by which the solid metals' calculated surface energies exceed their liquids' measured surface tensions), were 1.3 J/m² too high on average, and their differences hardly beat predicting none (1.15 against 1.26 J/m²). The work functions of 41 faces, nearly all of elements, were 0.31 eV off, and 0.11 eV too low on average. Works between other compounds, and the distance, are unchecked. About a fifth of the library was added after this comparison: most of its magnets, ordered alloys and semimetals, every crystal of over 24 atoms, and those with Pr, Nd or a noble gas.", "properties": {"work of separation": {"bar": "missed, with an error in a change of 1.18 J/m², against a bar of 0.45 and 1.44 for predicting no change", "least_change_taken_as_resolved": "1.45 J/m²"}, "contact potential": {"bar": "missed, with an error in a change of 0.41 eV, against a bar of 0.30 and 0.82 for predicting no change", "least_change_taken_as_resolved": "0.45 eV"}}}, "warnings": ["The 4f electrons of Nd are held in the core, as for a trivalent atom, by pslibrary's PAW files with an added f projector that was set by agreement with VASP.", "Nothing tests how far the two crystals would react in time, or whether this interface could be grown. Other faces, endings or oxygen contents can give very different values."], "substrate": {"formula": "NdCd", "space_group": "Pm-3m", "lattice_lengths_A": [3.823, 3.823, 3.823], "face": "(110)", "cells_in_the_ending": 1, "outer_planes_before_relaxing": "NdCd, NdCd at 2.7 Å", "on_the_relaxed_bare_face": "each element's outermost atom lies at a depth of 0.0 Å for Nd and 0.1 Å for Cd", "bare_work_function_eV": 3.49}, "film": {"formula": "ZrSi2", "space_group": "Cmcm", "lattice_lengths_A": [3.682, 14.811, 3.664], "face": "(001)", "cells_in_the_ending": 1, "outer_planes_before_relaxing": "ZrSi₂, ZrSi₂ at 1.8 Å", "on_the_relaxed_bare_face": "each element's outermost atom lies at a depth of 0.0 Å for Si and 0.2 Å for Zr", "note": "The lattice lengths are the unstrained crystal's, and the bare levels the strained film's.", "bare_work_function_eV": 4.5}, "fit": "3 cells of ZrSi₂(001) on 4 of NdCd(110), with [3-10] along [1-12], in 82.7 Å² and 103 atoms; the film is strained by +3.2% and −2.1% in the plane and +0.0% along its normal", "values": {"work_of_separation_J_per_m2": 2.18, "shortest_distance_across_A": 2.6, "contact_potential_eV": 1.01}, "standard_errors": {}, "definitions": {"work_of_separation_J_per_m2": "The energy to part the interface into two relaxed slabs, with the film still strained.", "shortest_distance_across_A": "The shortest distance between an atom of the substrate and one of the film.", "contact_potential_eV": "The film's work function less the substrate's, on the bare faces that join."}, "search": ["the learned potential PET-MAD, with D3's dispersion, relaxed 32 placings, and has a work of separation of 2.43 J/m² for this one", "NdCd ends, before relaxing and in one cell of its face, in NdCd, NdCd at 2.7 Å", "ZrSi₂ ends, before relaxing and in one cell of its face, in ZrSi₂, ZrSi₂ at 1.8 Å", "the potential has no spin, and was given La in place of Nd"], "other_endings": [], "bonding": "shortest distance across 2.60 Å (Si–Cd, the film's atom first); contacts within 1.17 times their covalent radii and 0.7 Å of both atoms' shortest: Si–Cd 7.3 per nm² at 2.60–2.90 Å, Si–Nd 12.1 per nm² at 2.83–3.35 Å, Zr–Nd 4.8 per nm² at 3.11–3.58 Å, Zr–Cd 4.8 per nm² at 3.16–3.30 Å", "structure": {"cell_A": [[7.645, 5.406, 0.0], [-7.645, 5.406, 0.0], [0.0, 0.0, 38.4]], "symbols": "Nd Cd Nd Cd Nd Cd Nd Cd Nd Cd Nd Cd Nd Cd Nd Cd Nd Cd Nd Cd Nd Cd Nd Cd Nd Cd Nd Cd Nd Cd Nd Cd Nd Cd Nd Cd Nd Cd Nd Cd Zr Si Si Zr Si Si Zr Si Si Zr Si Si Zr Si Si Zr Si Si Zr Si Si Zr Si Si Zr Si Si Zr Si Si Zr Si Si Zr Si Si Zr Si Si Zr Si Si Zr Si Si Zr Si Si Zr Si Si Zr Si Si Zr Si Si Zr Si Si Zr Si Si", "substrate_atoms": 40, "positions_from_the_learned_potential_A": [[-3.83, 5.4, 6.75], [-1.91, 8.11, 7.06], [3.82, 2.7, 9.76], [-1.91, 5.41, 9.44], [-3.82, 5.41, 12.47], [-1.91, 8.11, 12.47], [3.75, 2.76, 15.4], [-2.02, 5.52, 15.18], [-3.7, 5.83, 18.35], [-1.32, 8.16, 18.0], [7.64, 5.4, 6.75], [1.91, 2.7, 7.06], [-0.01, 2.7, 9.76], [-5.73, 5.41, 9.44], [0.0, 0.0, 12.47], [1.91, 2.7, 12.47], [-0.05, 2.75, 15.26], [-5.63, 5.44, 15.24], [-0.07, 0.48, 17.83], [1.92, 2.75, 18.37], [-0.0, 5.4, 6.75], [1.91, 8.11, 7.06], [-0.01, 8.11, 9.76], [1.92, 5.41, 9.44], [-0.0, 5.41, 12.47], [1.91, 8.11, 12.47], [0.05, 8.16, 15.18], [2.01, 5.49, 15.24], [-0.07, 5.03, 17.82], [1.75, 8.17, 18.06], [3.82, 5.4, 6.75], [-1.91, 2.7, 7.06], [3.82, 8.11, 9.76], [5.74, 5.41, 9.44], [3.82, 5.41, 12.47], [-1.91, 2.7, 12.47], [-3.81, 2.76, 15.4], [5.62, 5.41, 15.19], [3.94, 5.09, 18.35], [-2.44, 2.76, 18.3], [-0.19, 9.96, 31.36], [-2.31, 4.56, 31.65], [-5.73, 6.36, 31.33], [-3.43, 6.36, 29.73], [-1.12, 0.96, 29.62], [-5.65, 4.56, 29.67], [-0.18, 9.96, 27.8], [-2.65, 4.56, 27.82], [-5.63, 6.36, 27.78], [-3.46, 6.36, 25.99], [-1.06, 0.96, 25.99], [-5.66, 4.56, 25.99], [-0.19, 9.94, 24.18], [-2.62, 4.56, 24.15], [-5.63, 6.36, 24.17], [-3.46, 6.33, 22.25], [-1.01, 0.93, 22.39], [-5.64, 4.55, 22.33], [-0.22, 9.86, 20.64], [-2.21, 4.54, 20.38], [-5.78, 6.31, 20.54], [-0.19, 6.36, 31.36], [5.34, 6.36, 31.65], [1.92, 8.16, 31.33], [-3.43, 2.75, 29.73], [-1.12, 8.16, 29.62], [2.0, 6.36, 29.67], [-0.18, 6.36, 27.8], [5.0, 6.36, 27.82], [2.02, 8.16, 27.78], [-3.46, 2.76, 25.99], [-1.06, 8.16, 25.99], [1.99, 6.36, 25.99], [-0.19, 6.39, 24.18], [5.03, 6.36, 24.15], [2.03, 8.16, 24.17], [-3.4, 2.76, 22.29], [-1.22, 8.16, 22.34], [2.0, 6.36, 22.33], [-0.22, 6.46, 20.64], [5.44, 6.37, 20.38], [2.0, 8.16, 20.68], [-0.19, 2.76, 31.36], [-2.31, 8.16, 31.65], [1.92, 4.56, 31.33], [4.21, 4.56, 29.73], [-1.12, 4.56, 29.62], [2.0, 2.75, 29.67], [-0.18, 2.76, 27.8], [-2.65, 8.16, 27.82], [2.02, 4.56, 27.78], [4.18, 4.56, 25.99], [-1.06, 4.56, 25.99], [1.99, 2.76, 25.99], [-0.17, 2.76, 24.18], [-2.68, 8.16, 24.16], [2.01, 4.56, 24.17], [4.18, 4.59, 22.25], [-1.01, 4.58, 22.39], [2.01, 2.75, 22.29], [-0.19, 2.75, 20.66], [-2.58, 8.16, 20.32], [1.86, 4.6, 20.54]], "relaxed_positions_A": [[-3.83, 5.4, 6.75], [-1.91, 8.11, 7.06], [3.82, 2.7, 9.76], [-1.91, 5.41, 9.44], [-3.82, 5.41, 12.47], [-1.91, 8.11, 12.47], [3.74, 2.72, 15.21], [-1.98, 5.45, 15.06], [-3.65, 5.85, 18.09], [-1.26, 8.14, 17.89], [7.64, 5.4, 6.75], [1.91, 2.7, 7.06], [-0.01, 2.7, 9.76], [-5.73, 5.41, 9.44], [0.0, 0.0, 12.47], [1.91, 2.7, 12.47], [-0.03, 2.72, 15.11], [-5.66, 5.37, 15.11], [0.0, 0.44, 17.68], [1.92, 2.74, 18.04], [-0.0, 5.4, 6.75], [1.91, 8.11, 7.06], [-0.01, 8.11, 9.76], [1.92, 5.41, 9.44], [0.0, 5.41, 12.47], [1.91, 8.11, 12.47], [-0.01, 8.12, 15.11], [1.98, 5.47, 15.11], [-0.0, 5.03, 17.68], [1.83, 8.14, 17.85], [3.82, 5.4, 6.75], [-1.91, 2.7, 7.06], [3.82, 8.11, 9.76], [5.74, 5.41, 9.44], [3.82, 5.41, 12.47], [-1.91, 2.7, 12.47], [-3.81, 2.72, 15.23], [5.67, 5.39, 15.06], [4.0, 5.03, 18.09], [-2.46, 2.74, 18.07], [-0.17, 9.95, 31.16], [-2.29, 4.55, 31.44], [-5.71, 6.35, 31.13], [-3.41, 6.35, 29.53], [-1.1, 0.94, 29.42], [-5.63, 4.54, 29.47], [-0.16, 9.95, 27.6], [-2.63, 4.55, 27.62], [-5.61, 6.35, 27.58], [-3.44, 6.35, 25.79], [-1.04, 0.94, 25.79], [-5.64, 4.54, 25.78], [-0.19, 9.94, 23.98], [-2.58, 4.55, 23.94], [-5.6, 6.36, 23.94], [-3.45, 6.32, 22.02], [-1.02, 0.92, 22.16], [-5.63, 4.55, 22.11], [-0.2, 9.84, 20.44], [-2.22, 4.53, 20.14], [-5.72, 6.28, 20.26], [-0.17, 6.35, 31.16], [5.36, 6.35, 31.44], [1.94, 8.15, 31.13], [-3.41, 2.74, 29.53], [-1.1, 8.15, 29.42], [2.02, 6.34, 29.47], [-0.16, 6.35, 27.6], [5.02, 6.35, 27.62], [2.04, 8.15, 27.58], [-3.44, 2.74, 25.79], [-1.04, 8.15, 25.79], [2.01, 6.35, 25.78], [-0.19, 6.36, 23.98], [5.07, 6.34, 23.94], [2.04, 8.15, 23.94], [-3.37, 2.74, 22.07], [-1.19, 8.15, 22.14], [2.01, 6.34, 22.1], [-0.2, 6.46, 20.44], [5.43, 6.36, 20.14], [2.02, 8.15, 20.49], [-0.17, 2.74, 31.16], [-2.29, 8.15, 31.44], [1.94, 4.54, 31.13], [4.23, 4.54, 29.53], [-1.1, 4.55, 29.42], [2.02, 2.74, 29.47], [-0.16, 2.74, 27.6], [-2.63, 8.15, 27.62], [2.04, 4.55, 27.58], [4.2, 4.55, 25.79], [-1.04, 4.55, 25.79], [2.01, 2.74, 25.78], [-0.17, 2.74, 23.96], [-2.62, 8.15, 23.95], [2.05, 4.54, 23.94], [4.2, 4.57, 22.02], [-1.02, 4.57, 22.16], [2.03, 2.74, 22.02], [-0.16, 2.74, 20.42], [-2.59, 8.15, 20.12], [1.92, 4.61, 20.26]], "largest_force_eV_per_A": 0.026}, "run_times": ["structure search with the learned potential PET-MAD and D3 (103 atoms): 156 s on 16 vCPUs (AMD EPYC).", "r²SCAN+rVV10 relaxation of a slab in our DFT code, 3 runs (40 to 103 atoms): 36 to 227 s each on 16 vCPUs (AMD EPYC).", "r²SCAN+rVV10 single point of a slab in our DFT code, 3 runs (40 to 103 atoms): 22 to 153 s each on 16 vCPUs (AMD EPYC, Intel Xeon)."]}